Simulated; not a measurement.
{"property": "hyperfine couplings of a paramagnetic defect, as ESR and ENDOR would see them", "host": "hafnon, HfSiO₄", "formula": "HfSiO4", "defect": "La on a site of Hf next to La on a site of Hf", "symbol": "La_Hf–La_Hf", "charge": 0, "spin_S": "1", "method": "Every coupling is calculated by DFT, and not measured, in the plane-wave PAW program VASP 6.6.1 (a patched build), with the tensors as in Szász, Hornos, Marsman and Gali (Phys. Rev. B 88, 075202). Each is under its method's name: the screened hybrid HSE06; DD-PBE0, an unscreened hybrid with a share of 1/ε∞ = 0.269 of exact exchange (with ε∞ from r²SCAN in our DFT code); the meta-GGA r²SCAN; or the GGA PBEsol. With less exact exchange a trapped carrier tends to spread further. The cell has 180 sites, on r²SCAN's lattice from our DFT code, with the Γ point alone, a cutoff of 400 eV and the PAW files Hf_sv, La_GW, O and Si_GW. The starting structure and the spin came from an earlier search over sites, shapes and spins, in r²SCAN and HSE06 in our DFT code. HSE06 relaxed it at that spin, aiming at forces under 0.05 eV/Å. Each method was then made self-consistent at that one structure and spin, from HSE06's orbitals. The contact term includes VASP's perturbative term for the core's polarisation at O, which VASP finds with a GGA's potential in every method. It leaves out the frozen core's polarisation at Hf, La and Si. No quadrupole coupling is given for La and Hf, as the field gradient there depends too much on the PAW file or on spin–orbit coupling. No zero-field splitting is given, since this method can't give one for spins on heavier atoms or on separate anions. The calculation is scalar-relativistic, with no spin–orbit coupling, and so has no g shift and no orbital term. It has no vibrations either. Nuclear spins, moments and abundances are from EasySpin's table, after Stone (IAEA INDC(NDS)-0658 and 0650).", "lab_check": "For nuclei other than transition-metal guests' own, the method passed its check against 73 measured couplings of 45 centres: HSE06's median error in a coupling's size was 7%, with 65 within 30%. DD-PBE0's was 7%, r²SCAN's 10% and PBEsol's 19%. HSE06's median error in 16 measured quadrupole couplings' sizes was 8%, and 58 of 71 centres had the point group of their source's model. Signs weren't checked, and many of the measured values were read from abstracts or from others' tables. Another 8 measured centres have no finished calculation.", "known_error": "In tests in HSE06 on a few centres, the largest coupling of the atom with the most spin changed by up to 7% in a cell twice as large (5 centres, in SiC, AlN, Si₃N₄ and HfO₂), by up to 3% with a higher cutoff and finer grids (9 centres), and by under 1% when relaxed further (10). In the first two of those tests, weaker couplings changed by up to 11% and 6%. All of those were at the Γ point. For five more centres in smaller cells of InGaZnO₄, In₂O₃ and ZnO, three of them at a mean-value point, the higher cutoff and finer grids changed none by over 4%. In narrower gaps the spin reaches further, and the errors are larger: for Se⁺ in Si, in PBEsol, 512 sites on a mesh changed the nearest Si's coupling by about 20%, and a weaker one by over a factor of two. Each PAW file was tested on a few small radicals or free ions, against all-electron X2C in PySCF in the same functional, with the coupling's operator by our own code. Each isotope below has VASP's error in a for the worst test with s-like spin, and for the worst with pure p or d spin, whose a comes from polarisation alone, where there was such a test. Those errors are percentages of the all-electron HSE06 value, and a positive one lies on the side away from zero. With p or d spin, much of r²SCAN's and PBEsol's difference from HSE06 in a is this error in the core's treatment, so b and the atoms' spins compare the functionals more fairly. The field gradients weren't tested in that way. Quadrupole couplings of B, Zn, Ga, Ge and In may be somewhat off. Searching 61 defects again, with three times the random moves, found a lower state at 7 of their 183 stable charges (4%).", "definitions": "Couplings are for H = S·A·I, with the state's whole spin S, and include the sign of the isotope's magnetic moment. The isotropic part a is the contact term. The axial part b is half of the dipolar principal value of largest size, so an axial tensor has a + 2b along its axis and a − b across it. At g = 2, 28.0 MHz splits a line by 1 mT. Vzz is the electric field gradient's principal value of largest size, and η is |Vxx − Vyy|/|Vzz|. In the methods other than HSE06, b and Vzz are from the principal values whose axes lie nearest to HSE06's. An atom's spin is the net spin, in electrons, of all the space that is nearer to it than to any other atom, so a vacancy's is shared among its neighbours. The parts by angular momentum are those within its PAW sphere, which misses much of a diffuse orbital and can take in some of a neighbour's. Places are in Å from the defect's middle. They and the axes are in the Cartesian frame of the primitive cell below. A small v is a vacancy.", "notes": ["The atom with the most spin lies 4.8 Å from the defect, so the defect's images in the next cells may have helped to set its place."], "structure_in_HSE06": {"in_words": "One La lies on an 8-fold site of Hf, with 8 O at 2.26 to 2.48 Å. One La lies on an 8-fold site of Hf, with 8 O at 2.27 to 2.52 Å. Those two atoms are 3.74 Å apart.", "atoms_as_element_x_y_z_spin": ["La 1.71 0.03 -0.76 0.01", "La -1.71 -0.03 0.76 0.01", "O 3.93 -0.03 -1.14 0.03", "O -3.95 -0.01 1.09 0.06", "O -1.61 -2.30 0.36 0.00", "O 0.55 0.06 1.29 0.15", "O -1.61 2.25 0.35 0.00", "O 1.62 -2.26 -0.39 0.00", "O -0.57 -0.02 -1.35 0.36", "O -1.66 -1.32 2.83 0.00", "O -1.68 1.27 2.83 0.01", "O 1.57 2.45 -0.46 0.09", "O 1.64 1.25 -2.88 0.01", "O 1.63 -1.31 -2.83 0.02", "O 3.02 0.00 1.34 0.07", "O -3.02 -0.02 -1.39 0.17", "O 1.87 4.79 0.01 0.56", "O 2.82 6.51 1.14 0.32"]}, "spin_on_all_atoms_by_element": {"HSE06": {"Hf": -0.03, "La": 0.03, "O": 2.04, "Si": -0.04}, "DD-PBE0": {"Hf": -0.03, "La": 0.03, "O": 2.04, "Si": -0.04}, "r²SCAN": {"Hf": -0.03, "La": 0.03, "O": 2.03, "Si": -0.03}, "PBEsol": {"Hf": -0.02, "La": 0.04, "O": 2.0, "Si": -0.02}}, "isotopes": {"¹³⁹La": {"I": "7/2", "γ/2π_MHz/T": 6.061, "Q_barn": 0.2, "natural_abundance_percent": 99.91, "tests_on_radicals": {"with pure d spin": "none", "with s-like spin": {"all_electron_a_in_HSE06_MHz": 2920, "VASP's_error_percent": {"HSE06": -8, "r²SCAN": -11, "PBEsol": -17}}, "VASP's_error_in_b_in_HSE06_percent": -2}}, "¹⁷O": {"I": "5/2", "γ/2π_MHz/T": -5.774, "Q_barn": -0.0256, "natural_abundance_percent": 0.038, "tests_on_radicals": {"with s-like spin": {"all_electron_a_in_HSE06_MHz": -275, "VASP's_error_percent": {"HSE06": 3, "r²SCAN": 15, "PBEsol": 6}}, "with pure p spin": {"all_electron_a_in_HSE06_MHz": -58.8, "VASP's_error_percent": {"HSE06": 5, "r²SCAN": 69, "PBEsol": 19}}, "VASP's_error_in_b_in_HSE06_percent": 2}}, "²⁹Si": {"I": "1/2", "γ/2π_MHz/T": -8.465, "natural_abundance_percent": 4.6832, "tests_on_radicals": {"with s-like spin": {"all_electron_a_in_HSE06_MHz": -416, "VASP's_error_percent": {"HSE06": 1, "r²SCAN": -5, "PBEsol": 2}}, "with pure p spin": {"all_electron_a_in_HSE06_MHz": -145, "VASP's_error_percent": {"HSE06": 3, "r²SCAN": -15, "PBEsol": 8}}, "VASP's_error_in_b_in_HSE06_percent": -1}}, "¹⁷⁷Hf": {"I": "7/2", "γ/2π_MHz/T": 1.728, "Q_barn": 3.37, "natural_abundance_percent": 18.6, "tests_on_radicals": {"with pure d spin": "none", "with s-like spin": {"all_electron_a_in_HSE06_MHz": 511, "VASP's_error_percent": {"HSE06": 10, "r²SCAN": 10, "PBEsol": 12}}, "VASP's_error_in_b_in_HSE06_percent": -7}}}, "about_the_shells": "No symmetry was imposed on the runs. The approximate point group has those of the crystal's operations that keep the nearby atoms within 0.07 Å (0.2 Å in a flexible network, if its bonds match), and the main spins and their couplings within 15%, in HSE06 or on a mesh if one was run. Spins and tensors are averaged over it, since the supercell and its k-point often have less symmetry than the defect. Where they split like nuclei by more than that, the group found is too low. A shell is the nuclei of one element that lie about as far from the defect's middle and whose principal values match within about 5% of the largest, by symmetry or by chance. Its values are their mean, and its place, neighbours and axis are those of one of them. Only the defect's own atoms, those with the most spin and the most strongly coupled are given, and none that lies nearly as close to the defect's image in the next cell. The values are for one frozen structure, whose spin can be gathered on fewer atoms than ESR finds. A real centre that hops or tunnels between like distortions shows their average, and one on another of the host's sites may differ.", "approximate_point_group": "C1", "shells": [{"nucleus": "¹³⁹La", "count": 1, "role": "the defect's own", "place_Å": "-1.71 -0.03 0.76", "from_the_nearest_atom_with_the_most_spin_Å": 6.05, "neighbours": "8 O at 2.27 to 2.52 Å", "spin_on_each_atom": {"HSE06": 0.014, "DD-PBE0": 0.014, "r²SCAN": 0.016, "PBEsol": 0.018}, "spin_in_its_sphere_in_HSE06": {"s": 0.002, "p": 0.022, "d": -0.01}, "isotropic_a_MHz": {"HSE06": -24.0, "DD-PBE0": -25.2, "r²SCAN": -0.28, "PBEsol": -13.2}, "axial_b_MHz": {"HSE06": 29.4, "DD-PBE0": 30.0, "r²SCAN": 26.1, "PBEsol": 24.7}, "principal_values_in_HSE06_MHz": [-55.2, -51.7, 34.9], "axis_of_b_in_HSE06": "0.97 0.02 -0.26"}, {"nucleus": "¹³⁹La", "count": 1, "role": "the defect's own", "place_Å": "1.71 0.03 -0.76", "from_the_nearest_atom_with_the_most_spin_Å": 4.83, "neighbours": "8 O at 2.26 to 2.48 Å", "spin_on_each_atom": {"HSE06": 0.012, "DD-PBE0": 0.011, "r²SCAN": 0.017, "PBEsol": 0.021}, "spin_in_its_sphere_in_HSE06": {"s": 0.002, "p": 0.02, "d": -0.01, "f": 0.001}, "isotropic_a_MHz": {"HSE06": -2.21, "DD-PBE0": -0.56, "r²SCAN": 11.9, "PBEsol": -5.43}, "axial_b_MHz": {"HSE06": 19.7, "DD-PBE0": 19.5, "r²SCAN": 17.5, "PBEsol": 15.8}, "principal_values_in_HSE06_MHz": [37.2, -29.0, -14.8], "axis_of_b_in_HSE06": "0.99 -0.01 -0.11"}, {"nucleus": "¹⁷O", "count": 1, "role": "the one with the most spin in HSE06", "place_Å": "1.87 4.79 0.01", "neighbours": "1 Si at 1.65 Å and 1 Hf at 2.09 Å", "spin_on_each_atom": {"HSE06": 0.565, "DD-PBE0": 0.576, "r²SCAN": 0.498, "PBEsol": 0.427}, "spin_in_its_sphere_in_HSE06": {"s": 0.011, "p": 0.484}, "isotropic_a_MHz": {"HSE06": -27.5, "DD-PBE0": -28.1, "r²SCAN": -38.7, "PBEsol": -15.0}, "core's_part_of_a_in_HSE06_MHz": 39.1, "axial_b_MHz": {"HSE06": -46.3, "DD-PBE0": -47.2, "r²SCAN": -40.9, "PBEsol": -33.9}, "principal_values_in_HSE06_MHz": [-120, 19.0, 18.5], "axis_of_b_in_HSE06": "0.41 0.58 0.70", "quadrupole_coupling_eQVzz/h_MHz": {"HSE06": -9.4, "DD-PBE0": -9.66, "r²SCAN": -7.82, "PBEsol": -6.15}, "η_in_HSE06": 0.79}, {"nucleus": "¹⁷O", "count": 1, "place_Å": "2.82 6.51 1.14", "from_the_nearest_atom_with_the_most_spin_Å": 2.26, "neighbours": "1 Si at 1.65 Å and 2 Hf at 2.17 to 2.29 Å", "spin_on_each_atom": {"HSE06": 0.321, "DD-PBE0": 0.318, "r²SCAN": 0.309, "PBEsol": 0.289}, "spin_in_its_sphere_in_HSE06": {"s": 0.009, "p": 0.278}, "isotropic_a_MHz": {"HSE06": -25.7, "DD-PBE0": -26.2, "r²SCAN": -30.3, "PBEsol": -15.9}, "core's_part_of_a_in_HSE06_MHz": 22.7, "axial_b_MHz": {"HSE06": -26.9, "DD-PBE0": -26.8, "r²SCAN": -25.7, "PBEsol": -23.1}, "principal_values_in_HSE06_MHz": [-79.6, 1.54, 0.88], "axis_of_b_in_HSE06": "0.32 0.86 0.40", "quadrupole_coupling_eQVzz/h_MHz": {"HSE06": 3.96, "DD-PBE0": 3.96, "r²SCAN": 3.65, "PBEsol": 3.28}, "η_in_HSE06": 0.83}, {"nucleus": "¹⁷O", "count": 1, "place_Å": "-0.57 -0.02 -1.35", "from_the_nearest_atom_with_the_most_spin_Å": 5.57, "neighbours": "1 Si at 1.61 Å and 2 La at 2.35 to 2.39 Å", "spin_on_each_atom": {"HSE06": 0.361, "DD-PBE0": 0.389, "r²SCAN": 0.258, "PBEsol": 0.219}, "spin_in_its_sphere_in_HSE06": {"s": 0.006, "p": 0.31}, "isotropic_a_MHz": {"HSE06": -12.0, "DD-PBE0": -12.7, "r²SCAN": -15.1, "PBEsol": -4.8}, "core's_part_of_a_in_HSE06_MHz": 24.8, "axial_b_MHz": {"HSE06": -29.3, "DD-PBE0": -31.6, "r²SCAN": -20.8, "PBEsol": -16.9}, "principal_values_in_HSE06_MHz": [-70.6, 17.6, 16.9], "axis_of_b_in_HSE06": "0.81 -0.02 -0.59", "quadrupole_coupling_eQVzz/h_MHz": {"HSE06": -6.39, "DD-PBE0": -7.0, "r²SCAN": -3.99, "PBEsol": -3.19}, "η_in_HSE06": 0.7}, {"nucleus": "¹⁷O", "count": 1, "place_Å": "-3.02 -0.02 -1.39", "from_the_nearest_atom_with_the_most_spin_Å": 7.0, "neighbours": "1 Si at 1.60 Å, 1 Hf at 2.11 Å and 1 La at 2.52 Å", "spin_on_each_atom": {"HSE06": 0.174, "DD-PBE0": 0.178, "r²SCAN": 0.148, "PBEsol": 0.136}, "spin_in_its_sphere_in_HSE06": {"s": 0.003, "p": 0.156}, "isotropic_a_MHz": {"HSE06": -6.38, "DD-PBE0": -6.6, "r²SCAN": -8.48, "PBEsol": -2.54}, "core's_part_of_a_in_HSE06_MHz": 12.7, "axial_b_MHz": {"HSE06": -14.9, "DD-PBE0": -15.3, "r²SCAN": -12.4, "PBEsol": -10.8}, "principal_values_in_HSE06_MHz": [-36.3, 8.77, 8.36], "axis_of_b_in_HSE06": "0.81 0.02 0.58", "quadrupole_coupling_eQVzz/h_MHz": {"HSE06": 3.94, "DD-PBE0": 3.99, "r²SCAN": 3.28, "PBEsol": 3.11}, "η_in_HSE06": 0.73}, {"nucleus": "²⁹Si", "count": 1, "place_Å": "1.66 3.38 0.84", "from_the_nearest_atom_with_the_most_spin_Å": 1.65, "neighbours": "4 O at 1.59 to 1.65 Å", "spin_on_each_atom": {"HSE06": -0.009, "DD-PBE0": -0.009, "r²SCAN": -0.01, "PBEsol": -0.006}, "spin_in_its_sphere_in_HSE06": {"s": -0.003, "p": -0.007}, "isotropic_a_MHz": {"HSE06": 12.6, "DD-PBE0": 12.9, "r²SCAN": 12.2, "PBEsol": 9.61}, "axial_b_MHz": {"HSE06": -0.48, "DD-PBE0": -0.48, "r²SCAN": -0.35, "PBEsol": -0.35}, "principal_values_in_HSE06_MHz": [13.3, 12.9, 11.7], "axis_of_b_in_HSE06": "0.13 0.93 -0.35"}, {"nucleus": "¹⁷⁷Hf", "count": 1, "place_Å": "1.62 6.70 -0.80", "from_the_nearest_atom_with_the_most_spin_Å": 2.09, "neighbours": "8 O at 2.03 to 2.30 Å", "spin_on_each_atom": {"HSE06": -0.012, "DD-PBE0": -0.013, "r²SCAN": -0.011, "PBEsol": -0.008}, "spin_in_its_sphere_in_HSE06": {"p": -0.001, "d": -0.012}, "isotropic_a_MHz": {"HSE06": -8.91, "DD-PBE0": -9.12, "r²SCAN": -7.96, "PBEsol": -6.19}, "axial_b_MHz": {"HSE06": -0.3, "DD-PBE0": -0.3, "r²SCAN": -0.27, "PBEsol": -0.21}, "principal_values_in_HSE06_MHz": [-9.5, -8.84, -8.39], "axis_of_b_in_HSE06": "0.38 -0.53 0.76"}], "agreement_between_methods": {"about": "Each is against HSE06. The overlap is 1 − Σ|s − s′|/Σ(|s| + |s′|) over all atoms, and is 1 where their spins are the same. The counts and the mean are over the shells above that have a principal value of 5 MHz or more in HSE06, and the mean is of the changes' sizes, in the principal value whose axis lies nearest to that of HSE06's largest. DD-PBE0 has nearly HSE06's share of exact exchange in this host, so their agreement is little test.", "DD-PBE0": {"overlap_of_the_atoms'_spins": 0.98, "shells_with_the_same_sign_of_a": "8 of 8", "same_strongest_shell": true, "mean_change_in_the_largest_principal_value_percent": 3}, "r²SCAN": {"overlap_of_the_atoms'_spins": 0.9, "shells_with_the_same_sign_of_a": "7 of 8", "same_strongest_shell": true, "mean_change_in_the_largest_principal_value_percent": 15}, "PBEsol": {"overlap_of_the_atoms'_spins": 0.83, "shells_with_the_same_sign_of_a": "8 of 8", "same_strongest_shell": true, "mean_change_in_the_largest_principal_value_percent": 31}}, "host_crystal": {"space_group": "I4_1/amd", "primitive_cell_Å": ["3.2906 3.2906 2.9854", "-3.2906 -3.2906 2.9854", "3.2906 -3.2906 -2.9854"], "supercell_matrix": [[3, 1, 1], [-1, 0, 2], [-2, -3, -2]], "nearest_image_Å": 13.7}, "run_times": ["a rough start in PBEsol or PBEsol+U, an HSE06 relaxation, and the couplings in HSE06 and then in the three other methods, in VASP (180 atoms): 31,176 s on 16 vCPUs (AMD EPYC)."]}